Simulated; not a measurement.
{"formula": "TlLuS2", "space_group": "R-3m", "property": "Bader charges", "method": {"name": "r²SCAN, with Bader's analysis of the density", "program": "our DFT code", "known_error": "In our tests on over 100 crystals, our DFT code's and VASP's mean charges of an element differed by 0.01 e in the median, and by about 0.3 e at most, in perchlorates, where our DFT code's match a calculation with all the electrons."}, "notes": ["A Bader charge is not an oxidation state: in a salt it's usually smaller, and in an alloy it also counts how the atoms share the space.", "Our own script averages the atoms' charges, and gives any maximum of the density on a bond between two like atoms of a non-metal or metalloid to those atoms.", "The values leave out spin–orbit coupling.", "The remaining notes are on the crystal's structure and ground state.", "The gap in r²SCAN is typically 20 to 30% too narrow, by our tests.", "With spin–orbit coupling a gap in r²SCAN is usually too narrow, so it needn't be nearer the real one than the gap without."], "values": {"mean_charges_e": {"Tl": 0.62, "Lu": 1.99, "S": -1.31}, "mean_basin_volumes_Å3": {"Tl": 29.2, "Lu": 13.9, "S": 28.6}}, "structure": {"cell": {"a": 3.924, "c": 22.548}, "sites": [["Tl", "3a", 0, 0, 0], ["Lu", "3b", 0, 0, 0.5], ["S", "6c", 0, 0, 0.2314]], "relaxed_in": "r²SCAN", "starting_structure": "a calculated one from the Materials Project"}, "ground_state": {"method": "r²SCAN", "program": "our DFT code", "energy_above_hull_meV_per_atom": 0, "magnetic_order": "none"}, "run_times": {"this_property": ["Our DFT code, r²SCAN single point with Bader charges (4 atoms, 400 k-points): 6 s on 4 vCPUs (AMD EPYC)."]}}